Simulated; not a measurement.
{"material": "amorphous Si₅₆Ca₄₄ oxynitride with 31% N", "family": "silicate glasses and oxynitrides", "design": {"base": "Si", "second": "Ca", "second_percent": 44, "third": null, "third_percent": 0, "fourth": null, "fourth_percent": 0, "nitrogen": 31}, "nominal_atomic_percent": {"Ca": 18.72, "N": 17.81, "O": 39.65, "Si": 23.82}, "method": "One cell of this glass, which learned potentials quenched from the melt and DFT then relaxed. One cell's values scatter about the glass's. Springs kept the hot anions from pairing. So fast a quench leaves more disorder than a real glass has, and the composition may really crystallise or unmix. VASP then calculated the cells in r²SCAN+rVV10 at one k-point, without spin. A learned potential proposes how the ions follow a strain or a field, and directions in which it slides are pinned. That can leave one cell's modulus a fifth too high. The moduli are Voigt's averages, an upper bound. Neighbours are counted within 1.32 times the cation's usual distance to its three nearest anions, and their means are over the cations. The mean bond length averages each kind of bond's median. The formation energy is from the elements' crystals and molecules, with no correction. The electrons' responses are plain r²SCAN's. The spectrum is of independent electrons on a finer mesh, with the empty bands raised by HSE06's shift. Tauc's line is fitted where α is 30,000 to 200,000 per cm, and no gap is given where it ends well below the cells' lowest transitions. The index is at 633 nm, from ε∞ in a finite field, with that spectrum's dispersion.", "check_against_measurements": {"summary": "Against measurements on dense films and bulk glasses of oxides and oxynitrides, this method's mean error, and its root-mean-square error in a change, were: density 1% low and 5% (45 cases); Young's modulus 18% low and 21% (29 cases); index 1% high and 3% (34 cases); dielectric constant κ 3% low and 37% (76 cases); Tauc gap 13% low and 23% (31 cases, and 1 with no value). Over amorphous materials of all sorts, they were 1% high and 2% for 50 bond lengths, and 1% high and 13% for 53 coordination numbers. No formation energy or thermal conductivity was compared.", "properties": {"density": {"bar": "met", "least_change_taken_as_resolved": "12%"}, "Young's modulus": {"bar": "missed, with an error in a change of 21% (23% among films), against a bar of 11% and 64% for predicting no change", "least_change_taken_as_resolved": "26%"}, "refractive index": {"bar": "missed, with an error in a change of 4.1% among films, against a bar of 3.5% and 19% for predicting no change", "least_change_taken_as_resolved": "7%"}, "dielectric constant κ": {"bar": "missed, with an error in a change of 37% (45% among films), against a bar of 15% and 90% for predicting no change", "least_change_taken_as_resolved": "45%"}, "Tauc gap": {"bar": "missed, with an error in a change of 23%, against a bar of 9% and 39% for predicting no change", "least_change_taken_as_resolved": "26%"}, "mean bond length": {"bar": "missed, with an error in a change of 2.7% among films, against a bar of 2% and 22% for predicting no change", "least_change_taken_as_resolved": "4%"}, "mean coordination number": {"bar": "missed, with an error in a change of 13% (15% among films), against a bar of 10% and 69% for predicting no change", "least_change_taken_as_resolved": "17%"}}}, "atoms_in_the_cell": {"Ca": 19, "N": 18, "O": 40, "Si": 24}, "density_g_per_cm3": 2.823, "youngs_modulus_gpa": 89.783, "mean_coordination": 4.884, "mean_bond_length_angstrom": 2.092, "formation_energy_ev_per_atom": -2.542, "bulk_modulus_gpa": 74.641, "shear_modulus_gpa": 34.545, "failures": [], "structure_from_the_learned_potential": {"cubic_cell_side_angstrom": 11.142, "positions_angstrom": {"Ca": [[8.061, 2.02, 6.134], [2.813, 4.491, 9.881], [0.187, 3.741, 1.546], [3.974, 0.053, 10.603], [0.328, 8.963, 2.352], [4.988, 6.228, 5.78], [2.919, 3.225, 4.245], [1.272, 10.546, 7.905], [10.49, 9.659, 10.353], [2.17, 6.077, 2.829], [5.112, 5.233, 1.603], [10.603, 7.211, 5.443], [3.532, 7.586, 10.709], [6.489, 1.685, 2.272], [0.67, 0.745, 4.566], [3.939, 0.563, 5.916], [7.747, 7.321, 7.31], [6.146, 9.672, 4.842], [9.682, 4.157, 8.585]], "N": [[6.329, 8.358, 2.655], [8.664, 6.812, 3.699], [4.115, 2.744, 10.775], [3.672, 9.68, 3.268], [7.434, 10.668, 6.893], [7.831, 5.207, 9.819], [1.635, 7.092, 6.689], [3.888, 0.997, 1.588], [2.978, 8.904, 8.527], [4.07, 8.731, 5.801], [10.094, 10.98, 8.068], [8.221, 6.152, 0.931], [2.075, 1.84, 8.583], [6.618, 3.63, 0.786], [8.817, 7.979, 9.46], [10.891, 6.494, 1.982], [3.154, 3.833, 2.138], [10.461, 6.203, 10.227]], "O": [[0.965, 2.539, 6.121], [6.341, 1.266, 10.853], [3.563, 2.6, 6.396], [8.06, 10.071, 3.553], [3.899, 7.206, 1.933], [3.028, 5.332, 5.087], [5.019, 5.736, 10.159], [5.794, 8.572, 7.877], [8.89, 0.374, 10.382], [6.661, 10.248, 9.632], [6.725, 7.582, 5.309], [8.235, 1.521, 3.713], [1.645, 5.552, 0.522], [1.6, 8.142, 4.051], [2.742, 1.021, 4.003], [1.209, 11.099, 10.243], [9.065, 8.544, 1.62], [5.964, 5.744, 3.666], [9.566, 0.178, 5.442], [1.629, 2.376, 0.232], [10.452, 10.994, 3.011], [2.19, 6.507, 9.317], [8.548, 2.168, 8.332], [9.445, 8.828, 6.421], [0.891, 8.213, 0.304], [6.046, 3.456, 9.163], [1.937, 10.283, 5.634], [0.341, 8.323, 8.631], [9.641, 3.536, 6.072], [7.359, 10.509, 1.098], [9.388, 3.65, 0.533], [5.266, 0.588, 3.973], [0.521, 5.069, 5.354], [6.162, 5.66, 7.654], [0.113, 2.992, 3.794], [4.812, 10.705, 7.755], [9.911, 6.289, 7.534], [10.763, 2.053, 9.649], [4.575, 9.355, 0.654], [2.048, 4.438, 7.476]], "Si": [[9.14, 10.344, 6.804], [6.372, 10.139, 8.045], [6.188, 5.114, 9.172], [3.862, 0.279, 3.083], [0.433, 6.62, 0.376], [8.03, 4.458, 0.358], [4.606, 8.663, 2.116], [2.736, 9.095, 4.765], [6.993, 6.981, 3.814], [9.245, 6.817, 2.148], [5.753, 2.857, 10.661], [9.545, 1.127, 9.0], [3.268, 2.535, 1.079], [7.356, 0.026, 10.748], [11.015, 3.554, 5.283], [1.869, 7.619, 8.239], [8.69, 6.583, 10.458], [4.223, 9.054, 7.442], [2.211, 2.797, 7.242], [1.881, 5.555, 6.217], [9.098, 0.179, 3.823], [7.693, 9.278, 2.153], [10.251, 7.223, 8.809], [1.178, 1.558, 9.989]]}}, "structure_relaxed_by_dft": {"cubic_cell_side_angstrom": 11.104, "positions_angstrom": {"Ca": [[7.988, 2.005, 6.095], [2.808, 4.471, 9.854], [0.16, 3.717, 1.544], [3.926, 0.044, 10.554], [0.382, 8.96, 2.332], [4.941, 6.235, 5.765], [2.839, 3.205, 4.236], [1.27, 10.517, 7.889], [10.452, 9.627, 10.319], [2.153, 6.044, 2.83], [5.089, 5.209, 1.601], [10.577, 7.191, 5.386], [3.49, 7.55, 10.696], [6.449, 1.67, 2.256], [0.662, 0.725, 4.582], [3.944, 0.577, 5.917], [7.728, 7.283, 7.262], [6.128, 9.641, 4.83], [9.651, 4.135, 8.549]], "N": [[6.307, 8.324, 2.646], [8.64, 6.788, 3.678], [4.092, 2.727, 10.743], [3.657, 9.637, 3.27], [7.412, 10.632, 6.857], [7.796, 5.202, 9.758], [1.649, 7.084, 6.655], [3.85, 0.974, 1.579], [2.975, 8.879, 8.522], [4.072, 8.696, 5.793], [10.055, 10.928, 8.06], [8.196, 6.139, 0.913], [2.096, 1.816, 8.563], [6.596, 3.619, 0.768], [8.788, 7.964, 9.403], [10.867, 6.475, 1.962], [3.148, 3.821, 2.142], [10.433, 6.192, 10.175]], "O": [[0.962, 2.525, 6.114], [6.306, 1.258, 10.802], [3.56, 2.611, 6.368], [8.051, 10.02, 3.559], [3.878, 7.176, 1.945], [3.015, 5.303, 5.069], [4.989, 5.713, 10.135], [5.791, 8.531, 7.864], [8.871, 0.399, 10.376], [6.674, 10.19, 9.613], [6.696, 7.558, 5.292], [8.196, 1.52, 3.674], [1.668, 5.528, 0.518], [1.593, 8.103, 4.042], [2.725, 1.008, 4.012], [1.198, 11.063, 10.227], [9.044, 8.526, 1.599], [5.94, 5.709, 3.66], [9.536, 0.195, 5.421], [1.614, 2.379, 0.238], [10.43, 10.956, 2.993], [2.167, 6.477, 9.281], [8.498, 2.161, 8.297], [9.427, 8.796, 6.38], [0.931, 8.183, 0.289], [6.006, 3.449, 9.116], [1.935, 10.241, 5.643], [0.347, 8.313, 8.587], [9.587, 3.499, 6.05], [7.325, 10.497, 1.122], [9.368, 3.648, 0.464], [5.255, 0.588, 3.957], [0.514, 5.046, 5.346], [6.112, 5.66, 7.615], [0.137, 2.973, 3.783], [4.808, 10.671, 7.753], [9.884, 6.263, 7.486], [10.732, 2.064, 9.59], [4.55, 9.323, 0.654], [2.021, 4.424, 7.471]], "Si": [[9.117, 10.311, 6.778], [6.372, 10.099, 8.028], [6.154, 5.105, 9.13], [3.839, 0.271, 3.078], [0.448, 6.594, 0.359], [7.997, 4.45, 0.331], [4.589, 8.633, 2.121], [2.731, 9.053, 4.768], [6.972, 6.947, 3.802], [9.223, 6.801, 2.129], [5.726, 2.845, 10.614], [9.505, 1.128, 8.968], [3.251, 2.52, 1.084], [7.336, 0.032, 10.724], [10.968, 3.53, 5.273], [1.87, 7.601, 8.209], [8.66, 6.575, 10.404], [4.22, 9.017, 7.436], [2.211, 2.785, 7.23], [1.875, 5.536, 6.207], [9.07, 0.184, 3.8], [7.667, 9.246, 2.153], [10.223, 7.209, 8.758], [1.175, 1.561, 9.956]]}}, "run_times": ["melt and quench on the learned potential PET-MAD-S 1.6, 6 runs (101 atoms): 4,031 to 4,603 s each on 4 vCPUs (AMD EPYC, Intel Xeon).", "r²SCAN+rVV10 relaxation in VASP, 6 runs (101 atoms): 297 to 1,548 s each on 16 vCPUs (AMD EPYC, Intel Xeon).", "r²SCAN response to a field in VASP, 4 runs (101 atoms): 944 to 1,848 s each on 16 vCPUs (AMD EPYC).", "r²SCAN+rVV10 force constants in VASP, 4 runs (101 atoms): 580 to 1,406 s each on 16 vCPUs (AMD EPYC).", "r²SCAN+rVV10 elastic constants in VASP, 6 runs (101 atoms): 649 to 1,428 s each on 16 vCPUs (AMD EPYC, Intel Xeon).", "HSE06 levels in VASP, 4 runs (101 atoms): 166 to 216 s each on 16 vCPUs (AMD EPYC, Intel Xeon).", "r²SCAN optical spectrum in VASP, 4 runs (101 atoms): 474 to 702 s each on 16 vCPUs (AMD EPYC, Intel Xeon)."]}